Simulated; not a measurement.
{"subject": "A step of wet etching: the Ge–Ge bond of GeH₂(OH)–GeH₃, attacked in water by HF with H₃O⁺, with 3 further water molecules", "context": "The cluster is a free molecule that stands for one site of germanium, with no lattice to hold it. The etchant is met in acidified HF. Clusters and etchants are crossed systematically, so this needn't be a workable etch, and one step's rate isn't a film's etch rate.", "cluster_smiles": "[OH][GeH2:1][GeH3:2]", "etchant_smiles": "[FH:3].[OH3+]", "numbered_atoms": "1 is the centre, 2 leaves it, and 3 or an atom like it attacks. Protons on N, O, S and halogens are free to move, so the names are of the starting forms.", "total_charge": 1, "method": {"search": "A learned potential (OrbMol-v2), with a correction for the solvent that we fitted to DFT, searched at random for the complexes, intermediates and saddles, with protons passing directly or by way of the other molecules. It kept only paths on which the named etchant breaks the named bond, though a water may bind the centre too, and which leave the cluster's other bonds whole. So an attack by another of the molecules, on another bond or on a capping group may be faster. Most of that search ran on a quicker network that we taught to copy the potential, which then refined the lowest. All structures are closed shells, so no path by way of radicals, or of the solid's own electrons and holes, was searched.", "structures_and_vibrations": "B3LYP-D4 in PySCF, in a C-PCM continuum of water with SMD's radii (but at least 2 Å for metals), then converged the lowest candidates, followed each saddle downhill to both its ends by relaxations in short steps, and gave the vibrations, by differences of its forces. Its basis is def2-SVP on H to F, and def2-TZVP on heavier atoms without the main groups' f functions, with diffuse functions on N, chalcogens and halogens. Every structure, vibration and energy here is from DFT or beyond. ", "energies": "Final energies are single points by PySCF, in the def2-TZVPD basis with density fitting, in SMD's continuum of water at 25 °C, with SMD18's radii for Br and I and at least 2 Å for each metal. Elements past Kr have def2's scalar-relativistic core potentials, and there is no other relativity, no spin–orbit coupling and no counterpoise correction. The second continuum is C-PCM, with 1.2 times the van der Waals radii (1.32 Å for H, and at least 2.4 Å for metals) and no surface tensions. The values in a vacuum are on the same structures. There most ions with two or more negative charges don't bind their last electrons, which only the basis holds in. CCSD(T) is a composite estimate of its basis limit in a vacuum, with ωB97M-V's solvation energy added: Hartree–Fock in quadruple zeta, MP2's correlation extrapolated from triple and quadruple zeta (both by PySCF), and Psi4's DLPNO-CCSD(T) less its local MP2 in triple zeta, with its normal cut-offs, but for a tight one on pairs and looser ones on triples. The bases are jun-cc-pV(n+d)Z for H, B to F and Al to Cl, cc-pwCVnZ for the d block, and aug-cc-pwCVnZ less its highest diffuse shell for the heavier p block, with core potentials from Cu on. The d block's outer cores and the heavier p block's d shells are correlated, and other cores are frozen. On 14 small reactions of ours, the local approximation was 0.014 eV (0.6% of their mean size) from canonical CCSD(T) on average, and at most 0.04 eV (3%), and bound every complex a little too weakly.", "charges_and_bond_orders": "Charges, Wiberg's bond orders (both in intrinsic atomic orbitals) and frontier levels are ωB97M-V's in SMD. Atoms are numbered by their lines in that point's own structure, and angles are in degrees.", "free_energies": "A free energy adds to each method's energy the zero-point and thermal terms of a rigid rotor and harmonic oscillator, with Grimme's free-rotor entropy for soft modes, at 1 mol/L. Each state is the lowest arrangement that was found for it, with no symmetry number or entropy of conformers, so values are for one bond. Changes of conformer and of hydrogen bonds, the moves of protons away from an intermediate's centre or within the reactants' and products' complexes, and a metal's uptake of water are all taken to be fast.", "barriers_and_rates": "The barrier is the largest rise in free energy along the path, from the separate reactants, their complex, or any intermediate that is reached before that rise's top. B3LYP-D4, with estimated thermal terms, judges which minima off the path are so reached. But where such a minimum seemed deep enough to raise the barrier, and its way in lay within about 30 kJ/mol of that top, ωB97M-V at 25 °C settles it for all methods. Every method's barrier is along the path that is lowest by ωB97M-V, which needn't be its own lowest. Rates are Eyring's, with no tunnelling or recrossing. The continuum is that of pure water at 25 °C at every temperature, which is a rough stand-in for a hot or concentrated bath, and its own entropy is counted in the energy. Bringing molecules together costs a gas's entropy here, so a barrier from the separate reactants probably grows too fast with temperature, by roughly 15 kJ/mol in 100 K, and these rates give no reliable activation energy."}, "known_errors": "These calculations missed their check against measurements, in every method. On 31 measured rates of molecules in water, ωB97M-V's barriers are 13 kJ/mol (17%) off on average, which is over a hundredfold in rate. It orders 49 of 53 clearly different pairs of molecules' rates rightly, but its differences are about as far off as the measured ones are large. Against 19 etch rates of Si, Ge and their compounds, each taken as one site's barrier, it's 27 kJ/mol (30%) off, and orders only 16 of 21 clear pairs rightly, so it doesn't predict selectivities. Its 22 activation energies are 30 kJ/mol (51%) too low on average. No molecule tested an oxidation, fluoride's attack on Si, or any bond of Si or Ge but Si–O, and nothing tested HfO₂, ZrO₂, a low-k film or any III–V compound but AlN. For bonds of Ge, ωB97M-V rightly makes SiGe slower than Si in TMAH, but with a barrier 40 kJ/mol (46%) too high. That of Ge in H₂O₂ is 57 (83%) too high, which wrongly makes it slower than Si there, though it really etches far faster. In our own tests, three new searches in place of the one, with an earlier and less thorough way of following them up, moved 102 barriers by 4 kJ/mol (6%) on average, 13 of them by over 10, and by at most 26. Converging and vibrating the structures again in a triple-zeta basis on every atom moved 21 smaller cases' barriers by 1.2 kJ/mol (1.4%) on average, and by at most 4. The forces leave out the grid's response. Adding it, on a finer grid, moved 34 structures' free energies by 0.3 kJ/mol on average (0.4% of a typical barrier), and by at most 3.", "separate_reactants": {"about": "The zero of every level is the cluster alone at 1 mol/L, and the etchant together with its waters at 1 mol/L, each in the continuum. That leaves out the coming together of HF and H₃O⁺ from a dilute bath, whose free energy is +21 kJ/mol by ωB97M-V at 1 mol/L, from three waters round each.", "cluster": {"centre": "Ge2", "centre's_charge": 0.71, "centre's_neighbours": [{"atoms": "Ge2–Ge3", "group": "GeH₃, which leaves", "length_ang": 2.438, "bond_order": 0.96, "charge": 0.25}, {"atoms": "Ge2–O1", "group": "OH", "length_ang": 1.837, "bond_order": 0.73, "charge": -0.9, "hydrogen_bonds_accepted": 0, "angle_from_the_leaving_atom": 110}, {"atoms": "Ge2–H5", "group": "H", "length_ang": 1.545, "bond_order": 0.93, "charge": -0.11, "angle_from_the_leaving_atom": 113}, {"atoms": "Ge2–H6", "group": "H", "length_ang": 1.539, "bond_order": 0.95, "charge": -0.1, "angle_from_the_leaving_atom": 114}], "highest_filled_eV": -9.608, "lowest_empty_eV": 1.107}, "etchant_with_its_waters": {"molecules": "HF + H₃O⁺ + 3 H₂O", "highest_filled_eV": -12.274, "imaginary_modes_counted_as_real_per_cm": ["30i"]}}, "mechanism": "direct: no adduct of the new group was found to lie on the path", "lowest_path_found": [{"point": "the reactants' complex", "molecules": "Ge₂H₇O⁺ + F⁻ + H₃O⁺ + 3 H₂O", "free_energy_at_25_C_kJ_per_mol": {"ωB97M-V": 16.5, "PBE0-D3(BJ)": 14.9, "r²SCAN-D4": 16.9, "LC-ωPBE-D3(BJ)": 18.2}, "energy_without_thermal_terms_by_ωB97M-V_kJ_per_mol": -48.2, "centre": "Ge2", "centre's_charge": 0.69, "centre's_neighbours": [{"atoms": "Ge2–Ge3", "group": "GeH₃, which leaves", "length_ang": 2.436, "bond_order": 0.97, "charge": 0.29}, {"atoms": "Ge2–O1", "group": "OH₂", "length_ang": 1.909, "bond_order": 0.59, "charge": -0.7, "hydrogen_bonds_accepted": 0, "angle_from_the_leaving_atom": 106}, {"atoms": "Ge2–H10", "group": "H", "length_ang": 1.535, "bond_order": 0.96, "charge": -0.07, "angle_from_the_leaving_atom": 117}, {"atoms": "Ge2–H11", "group": "H", "length_ang": 1.534, "bond_order": 0.96, "charge": -0.07, "angle_from_the_leaving_atom": 117}]}, {"point": "saddle 1", "what": "Between the two ends of its descents, Ge2–F4 forms, Ge2–Ge3 breaks, H16 moves from O5 to Ge3, H18 moves from F4 to O8 and H23 moves from O8 to O7.", "unstable_mode_per_cm": "76i", "that_mode_mostly_changes": ["Ge2–Ge3", "Ge3–H16"], "free_energy_at_25_C_kJ_per_mol": {"ωB97M-V": 153.9, "PBE0-D3(BJ)": 155.5, "r²SCAN-D4": 148.8, "LC-ωPBE-D3(BJ)": 169.5}, "energy_without_thermal_terms_by_ωB97M-V_kJ_per_mol": 93.0, "centre": "Ge2", "centre's_charge": 1.18, "centre's_neighbours": [{"atoms": "Ge2–Ge3", "group": "GeH₃, which leaves", "length_ang": 3.24, "bond_order": 0.18, "charge": -0.26}, {"atoms": "Ge2–O1", "group": "OH", "length_ang": 1.823, "bond_order": 0.7, "charge": -0.81, "hydrogen_bonds_accepted": 1, "angle_from_the_leaving_atom": 91}, {"atoms": "Ge2–F4", "group": "F", "length_ang": 1.831, "bond_order": 0.54, "charge": -0.59, "hydrogen_bonds_accepted": 1, "angle_from_the_leaving_atom": 170}, {"atoms": "Ge2–H10", "group": "H", "length_ang": 1.522, "bond_order": 0.91, "charge": -0.09, "angle_from_the_leaving_atom": 85}, {"atoms": "Ge2–H11", "group": "H", "length_ang": 1.522, "bond_order": 0.91, "charge": -0.07, "angle_from_the_leaving_atom": 69}], "other_changing_bonds": [{"atoms": "Ge3–H16", "length_ang": 2.108, "bond_order": 0.27}, {"atoms": "O5–H16", "length_ang": 1.074, "bond_order": 0.58}, {"atoms": "O7–H23", "length_ang": 1.038, "bond_order": 0.63}, {"atoms": "O8–H23", "length_ang": 1.509, "bond_order": 0.2}]}, {"point": "the products' complex", "molecules": "GeH₃OF + GeH₄ + H₃O⁺ + 3 H₂O", "free_energy_at_25_C_kJ_per_mol": {"ωB97M-V": -4.5, "PBE0-D3(BJ)": 11.2, "r²SCAN-D4": 3.5, "LC-ωPBE-D3(BJ)": 2.6}, "energy_without_thermal_terms_by_ωB97M-V_kJ_per_mol": -57.6, "centre": "Ge2", "centre's_charge": 1.25, "centre's_neighbours": [{"atoms": "Ge2–Ge3", "group": "GeH₄, which leaves", "length_ang": 4.329, "bond_order": 0, "charge": 0.38}, {"atoms": "Ge2–O1", "group": "OH", "length_ang": 1.795, "bond_order": 0.78, "charge": -0.82, "hydrogen_bonds_accepted": 1}, {"atoms": "Ge2–F4", "group": "F", "length_ang": 1.808, "bond_order": 0.57, "charge": -0.58, "hydrogen_bonds_accepted": 1}, {"atoms": "Ge2–H10", "group": "H", "length_ang": 1.524, "bond_order": 0.92, "charge": -0.08}, {"atoms": "Ge2–H11", "group": "H", "length_ang": 1.52, "bond_order": 0.93, "charge": -0.08}]}], "barrier": {"at_25_C_kJ_per_mol": {"ωB97M-V": 153.9, "PBE0-D3(BJ)": 155.5, "r²SCAN-D4": 148.8, "LC-ωPBE-D3(BJ)": 169.5, "ωB97M-V in C-PCM": 177.8}, "range_over_the_methods_kJ_per_mol": 29.0, "that_range_as_percent_of_ωB97M-V's_barrier": 19, "by_ωB97M-V_it_runs": "from the separate reactants to saddle 1", "its_parts_by_ωB97M-V_kJ_per_mol": {"energy_in_a_vacuum": 140.0, "the_continuum": -47.0, "zero_point_energy": 8.4, "thermal_enthalpy": 0.2, "minus_T_times_entropy": 52.3}, "the_same_rise_by_the_structures'_B3LYP-D4_kJ_per_mol": 162.8}, "rates": [{"celsius": 25, "barrier_by_ωB97M-V_kJ_per_mol": 153.9, "log10_of_the_rate_per_second_with_1_mol_per_L_of_etchant_with_its_parts_together": {"ωB97M-V": -14.2, "PBE0-D3(BJ)": -14.4, "r²SCAN-D4": -13.3, "LC-ωPBE-D3(BJ)": -16.9, "ωB97M-V in C-PCM": -18.4}}, {"celsius": 80, "barrier_by_ωB97M-V_kJ_per_mol": 163.8, "log10_of_the_rate_per_second_with_1_mol_per_L_of_etchant_with_its_parts_together": {"ωB97M-V": -11.4, "PBE0-D3(BJ)": -11.6, "r²SCAN-D4": -10.6, "LC-ωPBE-D3(BJ)": -13.7, "ωB97M-V in C-PCM": -14.9}}], "other_minima": [{"point": "intermediate 1", "what": "an adduct", "molecules": "Ge₂H₇OF + H₃O⁺ + 3 H₂O", "free_energy_at_25_C_kJ_per_mol": {"ωB97M-V": 4.0, "PBE0-D3(BJ)": 11.0, "r²SCAN-D4": 10.5, "LC-ωPBE-D3(BJ)": 9.3}, "energy_without_thermal_terms_by_ωB97M-V_kJ_per_mol": -59.2, "centre": "Ge2", "centre's_charge": 0.71, "centre's_neighbours": [{"atoms": "Ge2–Ge3", "group": "GeH₃, which leaves", "length_ang": 2.434, "bond_order": 0.97, "charge": 0.27}, {"atoms": "Ge2–O1", "group": "OH₂", "length_ang": 2.422, "bond_order": 0.2, "charge": -0.74, "hydrogen_bonds_accepted": 0, "angle_from_the_leaving_atom": 86}, {"atoms": "Ge2–F4", "group": "F", "length_ang": 1.908, "bond_order": 0.45, "charge": -0.62, "hydrogen_bonds_accepted": 1, "angle_from_the_leaving_atom": 99}, {"atoms": "Ge2–H10", "group": "H", "length_ang": 1.533, "bond_order": 0.95, "charge": -0.09, "angle_from_the_leaving_atom": 119}, {"atoms": "Ge2–H11", "group": "H", "length_ang": 1.531, "bond_order": 0.94, "charge": -0.1, "angle_from_the_leaving_atom": 121}]}], "net_reaction": {"about": "That bond's reaction with the neutral reagent, between separate molecules in the continuum with no explicit water, each at 1 mol/L but for water, which is pure. Against eight measured equilibria, ωB97M-V's net reactions are 28 kJ/mol (109%) too favourable for the four in which HF replaces a borate's OH, and 6 (47%) off on average for the rest. Against the NBS tables (Wagman et al., J. Phys. Chem. Ref. Data 11, Suppl. 2, 1982), ωB97M-V in SMD hydrates a lone HF 14 kJ/mol (43%) too weakly, and a water 4 kJ/mol (16%) too strongly, which by itself makes the side with HF too high.", "smiles": "F + [OH][GeH2][GeH3] >> [GeH4] + [OH][GeH2][F]", "free_energy_at_25_C_kJ_per_mol": {"ωB97M-V": -50.5, "PBE0-D3(BJ)": -36.7, "r²SCAN-D4": -49.8, "LC-ωPBE-D3(BJ)": -46.8, "CCSD(T)": -41.9}, "energy_without_thermal_terms_by_ωB97M-V_kJ_per_mol": -43.4}, "other_saddles_or_held_points": {"about": "These are the structures' own B3LYP-D4 energies, with no thermal terms, above the reactants' complex. None is on the paths above.", "list": [{"between": ["the reactants' complex", "an adduct"], "is_a_saddle": false, "energy_kJ_per_mol": 23.8, "changing_bonds_ang": ["Ge–F 3.37"]}, {"between": ["the reactants' complex", "intermediate 1"], "is_a_saddle": true, "energy_kJ_per_mol": 25.8, "changing_bonds_ang": ["O–Ge 2.06", "Ge–F 2.28", "F–H 1.12", "O–H 1.23"]}, {"between": ["the reactants' complex", "a side reaction's product"], "is_a_saddle": true, "energy_kJ_per_mol": 109.3, "changing_bonds_ang": ["O–Ge 2.01", "Ge–F 2.15", "F–H 1.75"]}, {"between": ["the products' complex", "an intermediate with the bond broken and a new group on the centre"], "is_a_saddle": true, "energy_kJ_per_mol": 148.6, "changing_bonds_ang": ["O–H 1.05", "O–H 1.20", "Ge–H 2.15", "O–H 1.22"]}, {"between": ["the reactants' complex", "an intermediate with the bond broken and a new group on the centre"], "is_a_saddle": true, "energy_kJ_per_mol": 159.8, "changing_bonds_ang": ["Ge–Ge 3.66", "O–H 1.54", "O–H 1.03"]}, {"between": ["an intermediate with the bond broken and a new group on the centre", "a side reaction's product"], "is_a_saddle": true, "energy_kJ_per_mol": 161.0, "changing_bonds_ang": ["Ge–Ge 3.87"]}, {"between": ["the products' complex", "a side reaction's product"], "is_a_saddle": true, "energy_kJ_per_mol": 161.4, "changing_bonds_ang": ["Ge–Ge 3.18", "Ge–H 2.20", "O–H 1.46", "O–H 1.05", "O–H 1.04"]}, {"between": ["an intermediate with the bond broken and a new group on the centre", "an intermediate with the bond broken and a new group on the centre"], "is_a_saddle": true, "energy_kJ_per_mol": 162.0, "changing_bonds_ang": ["O–H 1.15", "O–H 1.27"]}, {"between": ["an intermediate with the bond broken and a new group on the centre", "a side reaction's product"], "is_a_saddle": true, "energy_kJ_per_mol": 162.8, "changing_bonds_ang": ["O–H 1.48", "Ge–Ge 3.35", "O–H 1.04"]}]}, "starts_in_the_search": 8163, "series": ["Ge–GeH₃, with H or OH on the centre, in which what changes is the number of OH groups on the centre", "MH₂(OH)–M′H₃, in which what changes is the elements M and M′", "GeH₂(OH)–GeH₃ with each etchant"], "structures_ang": {"the separate cluster": ["O 1.021 1.671 0.957", "Ge -0.526 0.808 0.470", "Ge 0.019 -1.160 -0.861", "H 1.632 1.067 1.407", "H -1.287 0.465 1.771", "H -1.271 1.908 -0.305", "H 0.928 -2.103 -0.048", "H -1.270 -1.915 -1.242", "H 0.755 -0.741 -2.148"], "the reactants' complex": ["O 1.434 -0.029 -1.115", "Ge 2.400 1.548 -0.641", "Ge 1.134 2.601 1.153", "F 1.673 -1.936 0.372", "O -0.642 -2.415 0.785", "O -1.152 0.295 -1.226", "O -1.601 -2.407 -1.624", "O -1.666 -0.056 1.465", "H 0.434 0.121 -1.200", "H 2.442 2.285 -1.987", "H 3.755 0.931 -0.273", "H 0.896 1.558 2.260", "H 1.945 3.783 1.709", "H -0.211 3.094 0.596", "H 1.569 -0.851 -0.469", "H 0.406 -2.226 0.627", "H -1.055 -2.515 -0.142", "H -1.035 -1.566 1.147", "H -1.436 0.335 -0.283", "H -1.476 1.105 -1.649", "H -2.531 -2.668 -1.713", "H -1.592 -1.425 -1.696", "H -1.128 0.486 2.066", "H -2.562 -0.047 1.838"], "saddle 1": ["O -0.639 -0.307 1.419", "Ge -0.175 -1.650 0.277", "Ge 2.955 -1.226 1.001", "F -1.908 -2.167 -0.008", "O 1.713 1.573 0.221", "O -0.043 1.762 -1.675", "O -1.974 1.448 0.112", "O -3.642 -0.213 -0.840", "H 0.133 0.045 1.894", "H 0.214 -1.161 -1.111", "H 0.398 -2.871 0.980", "H 3.205 -2.500 0.103", "H 2.916 -1.922 2.416", "H 4.431 -0.663 1.046", "H -1.441 0.819 0.725", "H 1.974 0.555 0.444", "H 1.058 1.614 -0.562", "H -3.170 -1.030 -0.569", "H -0.023 1.028 -2.313", "H 0.040 2.576 -2.200", "H 2.534 2.025 -0.051", "H -1.337 1.659 -0.634", "H -2.719 0.847 -0.288", "H -4.500 -0.241 -0.388"], "the products' complex": ["O -0.739 -1.232 0.512", "Ge -1.906 -1.162 -0.850", "Ge -1.945 2.908 0.625", "F -1.024 -0.222 -2.117", "O 1.240 -3.102 0.365", "O 0.921 1.660 -1.478", "O 1.010 0.639 0.873", "O 2.947 -1.023 1.044", "H -0.632 3.683 0.830", "H -2.102 -2.540 -1.471", "H -3.065 -0.270 -0.436", "H -1.939 1.642 1.495", "H -2.084 2.515 -0.855", "H -3.133 3.801 1.028", "H 0.246 -0.031 0.791", "H 1.853 0.049 0.936", "H 1.180 -3.848 0.983", "H 0.210 1.093 -1.842", "H 0.555 2.559 -1.481", "H 2.463 -1.840 0.776", "H -0.094 -1.984 0.435", "H 1.030 1.117 -0.037", "H 1.361 -3.507 -0.509", "H 3.648 -0.905 0.383"], "intermediate 1": ["O 2.735 -0.051 -0.873", "Ge 0.987 1.586 -0.514", "Ge 0.870 0.741 1.765", "F -0.397 2.895 -0.404", "O -2.339 -0.611 0.664", "O -2.731 1.821 0.202", "O -1.042 -1.705 -1.174", "O 1.468 -2.447 -0.378", "H 3.477 0.054 -0.257", "H 2.106 2.565 -0.888", "H 0.370 0.813 -1.683", "H 2.204 1.049 2.472", "H 0.642 -0.779 1.771", "H -0.278 1.437 2.520", "H -2.509 0.408 0.445", "H -3.202 -1.057 0.723", "H -0.137 -1.984 -0.881", "H -1.784 -1.064 -0.113", "H -1.881 2.267 -0.046", "H -3.329 1.954 -0.551", "H -0.892 -1.060 -1.884", "H 2.368 -0.949 -0.689", "H 1.483 -2.633 0.575", "H 1.810 -3.251 -0.802"]}, "run_times": ["search by a learned potential (OrbMol-v2) plus a model of solvation (24 atoms): 1,127 s on 32 vCPUs (Intel Xeon).", "convergence of saddles, with the descents to their ends, by B3LYP-D4 in C-PCM water, in PySCF, 16 runs (24 atoms): 67 to 1,546 s each on 8 vCPUs (AMD EPYC, Intel Xeon).", "relaxation of the lowest candidates by B3LYP-D4 in C-PCM water, in PySCF, 5 runs (24 atoms): 99 to 441 s each on 8 vCPUs (AMD EPYC, Intel Xeon).", "vibrations by B3LYP-D4 in C-PCM water, in PySCF, 4 runs (24 atoms): 510 to 599 s each on 16 vCPUs (AMD EPYC).", "def2-TZVPD single points in PySCF, in four functionals in SMD water, and in ωB97M-V also in C-PCM and a vacuum, 14 runs (2 to 24 atoms): 11 to 944 s each on 4 vCPUs (AMD EPYC, Intel Xeon).", "search by a learned potential (OrbMol-v2) plus a model of solvation, 4 runs (2 to 9 atoms): 11 to 26 s each on 4 vCPUs (AMD EPYC).", "relaxation of the lowest candidates by B3LYP-D4 in C-PCM water, in PySCF, 5 runs (2 to 15 atoms): 12 to 165 s each on 4 vCPUs (AMD EPYC, Intel Xeon).", "vibrations by B3LYP-D4 in C-PCM water, in PySCF, 5 runs (2 to 15 atoms): 7 to 311 s each on 4 vCPUs (AMD EPYC).", "search by a learned potential (OrbMol-v2) plus a model of solvation (15 atoms): 392 s on 16 vCPUs (AMD EPYC)."]}